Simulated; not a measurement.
{"step": "CH2C(CH2)N* → CH2CN* + CH2*", "face": "NiSi(111)", "about": "Part of a network of reactions for the thermal atomic layer deposition of NiSi on itself. The slab was cut from the crystal at rev-vdW-DF2's lattice (a = 5.156, b = 3.364, c = 5.600 Å), and is 8.2 Å thick, with its lowest 57% of atoms held and Ni and Si outermost. In rev-vdW-DF2 it had the lowest surface energy, by only 1 to 3%, of 39 endings of 9 low-index faces that aren't polar, each in its smallest cell, at chemical potentials midway between those of the film's equilibria with its two neighbouring solids. In rev-vdW-DF2's tests of this slab with Cl, CO and an adatom, a finer k-mesh than the energies' moved an energy of adsorption by up to 0.01 eV (0.8%), a wider cell (where the site was the same) by 0.009 eV (0.7%), and more held layers by 0.03 eV (2.3%), where the percentages are of those energies' mean size.", "method": "Plane-wave PAW DFT in our DFT code. rev-vdW-DF2 made the structures and vibrations, from starts that learned potentials proposed, and r²SCAN+rVV10, optB88-vdW and RPBE are single points on those structures. optB88-vdW is close kin to rev-vdW-DF2, so their agreement shows little, and RPBE has no dispersion, so it binds large fragments too weakly. A star marks what is adsorbed. Each fragment is alone in its cell on a clean face, where a film that grows is crowded and rough. Energies are electronic, with no zero-point energy unless they say so. The slab is Ni42Si48, with its lowest 51 atoms held, in a cell of 1.16 nm² by 25 Å, with a dipole correction. Its k-mesh is 2×2 shifted for structures and 3×3 shifted for energies, which are extrapolated from a Gaussian smearing of 0.2 eV. Each energy had a search for lower electronic states. rev-vdW-DF2's also tested for a magnet, and the other methods have spin only where it found one. Wavenumbers are with the slab held still, so by the reduced mass the stretch of a bond to one of its atoms is too low, by up to about half where that atom is much the lighter. Reactants and products are each at their lowest found, and apart, from runs that aren't among those timed here. Atoms count as bonded within 1.22 times the sum of their covalent radii plus 0.1 Å, and hollows of different stacking aren't told apart.", "search": "The learned potential PET-MAD began 18 scans and 40 guesses with the bonds half made, and refined the lowest, which it also tried at 24 other places. Another learned potential climbed from 32 copies of the lowest tops. DFT tried 2 of the lowest paths, and a lower one may exist. Moves between sites and conformers are taken to be faster than the step. One calculator jumped between all these structures, which is the likely cause of any warning on its trajectory's energy.", "known_errors": ["Against 15 barriers of small molecules on Ru, Rh, Ir and NiAl, derived from measurements (three are those of functionals that match molecular beams, one of them RPBE), the mean absolute error was 0.41 eV (46% of the mean size) in rev-vdW-DF2, 0.50 (55%) in r²SCAN+rVV10, 0.35 (39%) in optB88-vdW and 0.16 (18%) in RPBE. On average rev-vdW-DF2 put the 7 from the gas 0.56 eV (77%) too low, the 5 splittings on the surface 0.29 eV (31%) too low and the 3 recombinations 0.28 eV (22%) too high. In rev-vdW-DF2, 29 differences between them of over 0.2 eV (0.87 on average) were 58% off, and 86% had the right sign. So rev-vdW-DF2 missed our pass mark (0.2 eV and 25%, with differences under 50% off and 85% right in sign). RPBE met it. Trends between faces are barely tested. No measured case had a halogen, a precursor or a large ligand, or was on Mo or a silicide.", "A random 162 steps were searched again on PET-MAD alone, about three times as hard and from another seed. In rev-vdW-DF2 its top was over 0.1 eV lower (about 14% of a typical barrier) in 24, and that much higher in 11. Only 10 of the lower ones were converged saddles that lead to the products, and those were at most 0.5 eV lower.", "As a test of the program alone, VASP made r²SCAN+rVV10 single points on the same structures for 1099 steps of smaller fragments without spin. Its barriers differed from our DFT code's by a mean 0.004 eV (0.6% of their mean size), and by at most 0.03."], "outcome": "The top is a saddle that was converged on DFT's forces, with a negative curvature along its mode. DFT relaxations from its two sides gave the structures before and after it. Those could stop at 0.05 eV/Å, so either may be a shelf and no true minimum.", "top_above_the_reactants_eV": {"rev-vdW-DF2": 1.95, "r²SCAN+rVV10": 2.1, "optB88-vdW": 2.02, "RPBE": 2.02, "range": "0.15 eV, 7% of their mean size (0.15 eV without RPBE)"}, "reaction_energy_eV": {"rev-vdW-DF2": 0.29, "r²SCAN+rVV10": 0.33, "optB88-vdW": 0.32, "RPBE": 0.4, "range": "0.11 eV, 33% of their mean size (0.04 eV without RPBE)", "signs": "agree"}, "rates": {"about": "By transition-state theory, at kT/h over the highest in free energy of the top and the two sides, with no tunnelling, diffusion or count of equivalent paths. Where two fragments meet, a constant is per site, and is to be multiplied by both coverages. The adsorbate's atoms vibrate harmonically on a rigid slab, with imaginary modes and those under 50 cm⁻¹ raised to that, which understates the entropy of what is loosely bound.", "°C": [200, 300, 400], "forward": {"rev-vdW-DF2_zero_point_change_to_the_top_eV": -0.1, "rev-vdW-DF2_prefactor_over_the_top_at_300_°C_per_s": "8.2e+12", "log10_rate_constant_per_s": {"rev-vdW-DF2": [-6.8, -3.3, -0.8], "r²SCAN+rVV10": [-8.4, -4.6, -1.9], "optB88-vdW": [-7.6, -4.0, -1.4], "RPBE": [-7.6, -4.0, -1.4], "range": [1.6, 1.3, 1.1], "range_without_RPBE": [1.6, 1.3, 1.1]}}, "backward": {"rev-vdW-DF2_zero_point_change_to_the_top_eV": -0.02, "rev-vdW-DF2_prefactor_over_the_top_at_300_°C_per_s": "6.1e+12", "log10_rate_constant_per_s": {"rev-vdW-DF2": [-4.7, -1.6, 0.6], "r²SCAN+rVV10": [-5.9, -2.6, -0.3], "optB88-vdW": [-5.2, -2.0, 0.2], "RPBE": [-4.4, -1.4, 0.8], "range": [1.5, 1.2, 1.1], "range_without_RPBE": [1.2, 1.0, 0.9]}}}, "in_rev-vdW-DF2": {"apart": {"CH2C(CH2)N*": "C to 1 Si (×2); N to 1 Ni and 1 Si", "CH2*": "C to 2 Si", "CH2CN*": "C to 1 Ni; C to 1 Ni and 1 Si; N to 2 Si"}, "along_the_path": {"before": {"eV_against_the_top_on_the_structures_mesh": -1.11, "parting_C4–C5_Å": 1.41, "bonded": "C to 1 Si; C to 1 Ni (×2); N to 2 Si"}, "top": {"eV_against_the_top_on_the_structures_mesh": 0.0, "parting_C4–C5_Å": 2.09, "bonded": "C to 1 Si; C to 1 Ni; C to 1 Ni and 1 Si; N to 2 Si"}, "after": {"eV_against_the_top_on_the_structures_mesh": -0.19, "parting_C4–C5_Å": 2.75, "bonded": "C to 1 Si; C to 1 Ni; C to 1 Ni and 1 Si; N to 2 Si"}}, "at_the_top": {"bonds_to_the_slab_Å": {"C1–Si(s)": [1.98], "C4–Ni(s)": [1.88], "C5–Si(s)": [1.9], "C5–Ni(s)": [2.09], "N8–Si(s)": [1.86, 1.86]}, "own_bonds_Å": {"C1–H2": 1.1, "C1–H3": 1.1, "C1–C4": 1.47, "C5–H6": 1.1, "C5–H7": 1.09, "C4–N8": 1.35}, "bader_charge_e": -2.5, "bader_charges_e": {"C1": -0.55, "H2": 0.05, "H3": 0.04, "C4": 0.33, "C5": -0.78, "H6": 0.06, "H7": 0.05, "N8": -1.71}, "work_function_eV": {"clean": 4.92, "with_it": 4.46}, "d_band_centre_of_the_bonded_atoms_when_clean_eV": -1.9, "largest_move_of_a_slab_atom_Å": 1.12, "wavenumbers_cm-1": "237i 248 290 294 352 372 458 539 592 661 681 757 836 899 957 985 1087 1258 1337 1384 2935 2995 3033 3075", "structure_Å": "C1 0.00 0.00 1.46; H2 -0.57 0.73 2.05; H3 0.87 -0.39 2.02; C4 -0.83 -1.04 0.83; C5 -2.76 -1.55 1.45; H6 -2.24 -2.30 2.07; H7 -3.17 -0.74 2.06; N8 -0.23 -2.20 0.48; Si(s) 0.34 0.87 -0.28; Ni(s) -2.23 -0.68 -0.37; Si(s) -3.73 -2.36 0.03; Si(s) -1.27 -3.33 -0.59; Si(s) 1.45 -2.22 -0.31"}}, "notes_on_the_results": {"doubts": ["CH2C(CH2)N* moves an atom of the slab by 0.97 Å, so it doesn't simply lie on the face as that was cut.", "The top moves an atom of the slab by 1.12 Å, so it doesn't simply lie on the face as that was cut."]}, "run_times": ["a search for a fragment's poses with the learned potential PET-MAD (98 atoms): 498 s on 16 vCPUs (AMD EPYC).", "a search for a step's saddles with the learned potential PET-MAD (98 atoms): 2,795 s on 16 vCPUs (Intel Xeon).", "rev-vdW-DF2 search for a saddle and its ends in our DFT code, with the learned potential PET-MAD choosing the steps (98 atoms): 600 s on 16 vCPUs (AMD EPYC).", "rev-vdW-DF2 relaxation of a slab in our DFT code (90 atoms): 40 s on 16 vCPUs (AMD EPYC).", "rev-vdW-DF2 single point on a slab in our DFT code, with a search for lower electronic states, 3 runs (90 to 98 atoms): 27 to 351 s each on 16 vCPUs (AMD EPYC).", "r²SCAN+rVV10 single point on a slab in our DFT code, with a search for lower electronic states, 2 runs (90 to 98 atoms): 126 to 157 s each on 16 vCPUs (AMD EPYC).", "optB88-vdW single point on a slab in our DFT code, with a search for lower electronic states, 2 runs (90 to 98 atoms): 44 to 163 s each on 16 vCPUs (AMD EPYC, Intel Xeon).", "RPBE single point on a slab in our DFT code, with a search for lower electronic states, 2 runs (90 to 98 atoms): 29 to 43 s each on 16 vCPUs (AMD EPYC).", "searches for saddles and their ends with a learned potential, and not DFT (98 atoms): 8 s on one shared H100.", "rev-vdW-DF2 force constants of an adsorbate by finite differences in our DFT code, 2 runs (98 atoms): 402 to 556 s each on 16 vCPUs (AMD EPYC, Intel Xeon)."]}